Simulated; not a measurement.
{"formula": "Sc2Rh2GaAl3", "space_group": "Cm", "property": "Bader charges", "method": {"name": "r²SCAN, with Bader's analysis of the density", "program": "our DFT code", "known_error": "In our tests on over 100 crystals, our DFT code's and VASP's mean charges of an element differed by 0.01 e in the median, and by about 0.3 e at most, in perchlorates, where our DFT code's match a calculation with all the electrons."}, "notes": ["Sites are numbered by element in the order of the structure's list, and are given only where an element's atoms differ by 0.05 e or more.", "A Bader charge is not an oxidation state: in a salt it's usually smaller, and in an alloy it also counts how the atoms share the space.", "Our own script averages the atoms' charges, and gives any maximum of the density on a bond between two like atoms of a non-metal or metalloid to those atoms.", "Electrons between the atoms, as in an electride, count as an atom's unless the density has a maximum there."], "values": {"mean_charges_e": {"Sc": 1.58, "Rh": -3.1, "Ga": -0.44, "Al": 1.16}, "charges_of_unlike_sites_e": {"Rh1": -3.29, "Rh2": -2.91, "Al1": 1.09, "Al2": 1.11, "Al3": 1.27}, "mean_basin_volumes_Å3": {"Sc": 11.5, "Rh": 29.6, "Ga": 18.8, "Al": 11.3}}, "structure": {"cell": {"a": 9.492, "b": 4.145, "c": 6.86, "beta": 90.31}, "sites": [["Sc", "2a", 0, 0, 0], ["Sc", "2a", 0.142, 0, 0.5053], ["Rh", "2a", 0.2777, 0, 0.0007], ["Rh", "2a", 0.8602, 0, 0.5033], ["Ga", "2a", 0.4351, 0, 0.7025], ["Al", "2a", 0.4241, 0, 0.3074], ["Al", "2a", 0.7148, 0, 0.2008], ["Al", "2a", 0.7139, 0, 0.8061]], "relaxed_in": "r²SCAN", "starting_structure": "a calculated one from the Open Quantum Materials Database"}, "ground_state": {"method": "r²SCAN", "program": "our DFT code", "energy_above_hull_meV_per_atom": 74, "magnetic_order": "none"}, "run_times": {"this_property": ["Our DFT code, r²SCAN single point with Bader charges (8 atoms, 720 k-points): 17 s on 16 vCPUs (AMD EPYC)."]}}